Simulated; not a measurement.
{"formula": "Ca6Cu2Zn", "space_group": "Immm", "property": "electric field gradients and quadrupole couplings", "method": {"name": "r²SCAN", "program": "dft", "known_error": "These runs use the DFT code's usual PAW data, as the ground state did."}, "notes": ["The gradients are for atoms at rest. Vzz is the tensor's principal value of largest size. A coupling is the size of eQVzz/h, for the isotope's tabulated quadrupole moment Q (Stone, IAEA, INDC(NDS)-0833, 2021). A site's number counts its element's sites in the structure's order.", "The gradients are those of the magnetic state, whose order, uneven filling of the orbitals or slight distortion can give a site a gradient or an asymmetry that the structure's symmetry forbids. Where it makes a site's atoms differ, the largest is given. An NQR line leaves out the hyperfine field of that order, which would split it."], "caution": "The crystal's structure or ground state is in some doubt; see the notes after the results.", "values": {"sites": {"Ca1": {"Vzz_1e21_V_per_m2": 1.32, "asymmetry": 0.32, "isotope": "43Ca", "quadrupole_coupling_size_MHz": 1.3, "highest_NQR_line_MHz": 0.276}, "Ca2": {"Vzz_1e21_V_per_m2": 0.82, "asymmetry": 0.47, "isotope": "43Ca", "quadrupole_coupling_size_MHz": 0.811, "highest_NQR_line_MHz": 0.17}, "Ca3": {"Vzz_1e21_V_per_m2": -1.28, "asymmetry": 0.13, "isotope": "43Ca", "quadrupole_coupling_size_MHz": 1.26, "highest_NQR_line_MHz": 0.269}, "Cu1": {"Vzz_1e21_V_per_m2": -3.65, "asymmetry": 0.47, "Vzz_axis": "along b (towards a neighbouring Cu)", "isotope": "63Cu", "quadrupole_coupling_size_MHz": 19.4, "highest_NQR_line_MHz": 10.1}, "Cu2": {"Vzz_1e21_V_per_m2": 2.69, "asymmetry": 0.25, "Vzz_axis": "along a", "isotope": "63Cu", "quadrupole_coupling_size_MHz": 14.3, "highest_NQR_line_MHz": 7.22}, "Zn1": {"Vzz_1e21_V_per_m2": -1.16, "asymmetry": 0.31, "isotope": "67Zn", "quadrupole_coupling_size_MHz": 3.41, "highest_NQR_line_MHz": 1.01}, "Zn2": {"Vzz_1e21_V_per_m2": 3.2, "asymmetry": 0.03, "isotope": "67Zn", "quadrupole_coupling_size_MHz": 9.43, "highest_NQR_line_MHz": 2.83}}}, "structure": {"cell": {"a": 9.755, "b": 10.111, "c": 10.737}, "sites": [["Ca", "8l", 0, 0.305, 0.2342], ["Ca", "8m", 0.1991, 0, 0.1736], ["Ca", "8n", 0.283, 0.3191, 0], ["Cu", "4g", 0, 0.127, 0], ["Cu", "4i", 0, 0, 0.3867], ["Zn", "2b", 0, 0.5, 0.5], ["Zn", "2d", 0.5, 0, 0.5]], "relaxed_in": "r²SCAN", "starting_structure": "a calculated one from the Alexandria database"}, "ground_state": {"method": "r²SCAN", "program": "dft", "energy_above_hull_meV_per_atom": 41, "magnetic_order": "ferromagnetic"}, "notes_on_the_results": {"notes": ["By Löwdin's projections in the DFT code, Cu1's d orbitals hold 9.78 electrons, and dxy + dx²−y² − (dxz + dyz)/2 − dz² is 0.00, with z along the axis of Vzz; Cu2's d orbitals hold 9.79 electrons, and dxy + dx²−y² − (dxz + dyz)/2 − dz² is 0.00, with z along the axis of Vzz. These counts move charge from anions to cations, so they compare only between sites with like neighbours, and to about 0.03 electron. A positive imbalance makes Vzz more positive, but uneven p orbitals, which aren't counted, often outweigh it.", "At Ca1, Ca2, Ca3, Zn1 and Zn2, a coarser mesh of k-points may change the gradient by up to a quarter, or by 0.04 × 10²¹ V/m² where it is small.", "The remaining notes are on the crystal's structure and ground state.", "DFT often gives a metal weak moments that the real one lacks, so this one's may not be real."]}, "run_times": {"this_property": ["r²SCAN single point with electric field gradients (18 atoms, 384 k-points, spin-polarised): 5.2 min on 16 vCPUs (Intel Xeon).", "r²SCAN single point with electric field gradients on a coarser k-mesh as a check (18 atoms, 192 k-points, spin-polarised): 3.9 min on 16 vCPUs (Intel Xeon).", "r²SCAN single point, 2 runs (18 atoms, 192 k-points, spin-polarised): 83 s to 2.9 min each on 16 vCPUs (AMD EPYC).", "Together these used 3.6 vCPU-hours."]}}